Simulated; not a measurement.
{"formula": "GdTeAt", "space_group": "Pmmn", "property": "relaxed structure and formation energy", "method": {"name": "r²SCAN+rVV10", "program": "our DFT code", "known_error": "On layered crystals in our tests, it missed measured formation enthalpies by 0.08 eV per atom and volumes by 1.9% on average."}, "notes": ["DFT took every step of the relaxation. No distortion of lower symmetry was looked for, except any that an order of spins or orbitals brings, so the crystal may be unstable against one.", "The values with spin–orbit coupling rest on a further run, with no atom moved and the spins started along c. All the others leave it out. In our tests on six compounds, our DFT code and VASP differed by 0.01 eV per atom on average in the coupling's effect on the formation energy.", "The hull is built from a list of measured and predicted phases of these elements, in the same method. Most of those were relaxed by a learned potential and then loosely by DFT, which in a few left the potential's cell as it was.", "Our list of phases has no other structure of this formula, so none was compared.", "Nearly all the compounds of At from which the hull is built are copies of like elements' compounds, so a missing competing phase is likelier than usual.", "Spin–orbit coupling, left out unless a result names it, is strong in At. In our r²SCAN tests it raised four astatides' formation energies by 0.2 eV per At atom, lowered KAtF₄'s by as much, and narrowed the astatides' gaps by up to 0.9 eV.", "Astatine has no stable isotope, so this crystal is radioactive.", "Its gap is called direct or indirect in the zone of the magnetic cell, which is twice as large as the crystal's primitive cell and folds its bands.", "The gap in r²SCAN+rVV10 is typically 20 to 30% too narrow, by our tests.", "With spin–orbit coupling a gap in r²SCAN+rVV10 is usually too narrow, so it needn't be nearer the real one than the gap without.", "r²SCAN+rVV10 can choose the wrong magnetic order, or give one to a crystal that really has none."], "caution": "Some of these results are doubtful; see the notes after them.", "values": {"formation_energy_eV_per_atom": -1.495, "energy_above_hull_meV_per_atom": 4, "band_gap_eV": 1.67, "gap_is_direct": false, "least_direct_gap_eV": 1.75, "density_g_per_cm3": 6.82, "volume_Å3_per_atom": 40.16, "magnetic_order": "antiferromagnetic", "kind_of_order_is_decided_in_this_method": true, "net_moment_μB_per_formula_unit": 0.0, "formation_energy_with_spin_orbit_eV_per_atom": -1.428, "band_gap_with_spin_orbit_eV": 1.18, "dimensions_of_bonding": 2, "is_polar": false, "nearest_neighbours_Å": {"Gd–Te": 3.08, "Gd–At": 3.15}, "neighbours": {"Gd": "4 Te (2 at 3.08 and 2 at 3.10 Å) and 2 At at 3.15 Å [GdTe₄At₂ octahedron]", "Te": "4 Gd (2 at 3.08 and 2 at 3.10 Å)", "At": "2 Gd at 3.15 Å (89° apart)"}, "lowest_mixture_of_other_formulas": [{"formula": "Gd2Te3", "space_group": "Pnma", "share_of_atoms": 0.556, "formation_energy_eV_per_atom": -1.648, "structure_is_from": "the Materials Project"}, {"formula": "GdAt3", "space_group": "R-3", "share_of_atoms": 0.444, "formation_energy_eV_per_atom": -1.312, "structure_is_by_analogy": true}], "energy_above_that_mixture_meV_per_atom": 4}, "structure": {"origin_choice": 2, "cell": {"a": 4.412, "b": 6.151, "c": 8.878}, "sites": [["Gd", "2a", 0.25, 0.25, 0.1317], ["Te", "2b", 0.25, 0.75, 0.114], ["At", "2b", 0.25, 0.75, 0.615]], "relaxed_in": "r²SCAN+rVV10", "before_relaxation": {"source": "a guess, made by putting other elements into another crystal's structure, with its cell estimated from like compounds, by learned potentials and a fit to DFT's volumes", "space_group": "Pmmn", "origin_choice": 2, "cell": {"a": 4.453, "b": 6.192, "c": 10.104}, "sites": [["Gd", "2a", 0.25, 0.25, 0.1213], ["Te", "2b", 0.25, 0.75, 0.0946], ["At", "2b", 0.25, 0.75, 0.6685]]}}, "notes_on_the_results": {"notes": ["The crystal's relaxation moved far from the starting structure.", "Through its 4 Te, Gd shares edges with 4 Gd, and corners with 4 Gd (Gd–Te–Gd 91 to 174°). That count leaves out At.", "The strongest bonds, judged by their lengths, form layers, and the shortest contact between those is At–At at 4.30 Å.", "The formation energy is relative to ferromagnetic hcp Gd, trigonal Te and solid At₂ (a calculated form, as the solid has never been made)."]}, "run_times": {"relaxation_and_ground_state": ["Our DFT code, r²SCAN+rVV10 single point, 16 runs (spin-polarised): from 44 s (6 atoms, 36 k-points, light settings) to 3.1 min (6 atoms, 168 k-points, light settings) on 4 vCPUs (Intel Xeon), summing to 23 min.", "Our DFT code, r²SCAN+rVV10 single point, 3 runs (12 atoms, spin-polarised, light settings): from 20 s (80 k-points) to 52 s (96 k-points) on 16 vCPUs, summing to 92 s.", "Our DFT code, r²SCAN+rVV10 relaxation, 2 runs (6 atoms, 36 k-points, spin-polarised): 77 s (2 steps) and 14 min (31 steps) on 4 vCPUs (Intel Xeon).", "Our DFT code, r²SCAN+rVV10 relaxation, 2 runs (spin-polarised): 38 s (6 atoms, 144 k-points, 4 steps) and 71 s (12 atoms, 72 k-points, 2 steps) on 16 vCPUs.", "Our DFT code, r²SCAN+rVV10 single point with band energies, 4 runs (12 atoms, spin-polarised): from 19 s (16 k-points, bands at 13 k-points) to 2.1 min (72 k-points, bands at 46 k-points) on 16 vCPUs, summing to 4.1 min.", "Our DFT code, r²SCAN+rVV10+SOC single point with band energies, 2 runs (12 atoms, 16 k-points): 5.8 min (bands at 13 k-points) and 28 min (with a search for the band edges over many further k-points) on 16 vCPUs (Intel Xeon).", "Together these used 13 vCPU-hours."]}}